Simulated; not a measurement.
{"material": "amorphous SiO₂/largely crystalline HfO₂ with an oxide layer of 75% Zr and 25% P", "family": "dipole layers between amorphous silica and largely crystalline hafnia", "design": {"dopant": "P", "codopant": "Zr", "share": 75}, "added_cations_1e14_per_cm2": {"P": 1.81, "Zr": 5.44}, "method": "Learned potentials made this structure. NEP89 quenched the two films, and PET-MAD relaxed them, and then, with every mass set to 25 u, melted the middle of the stack at 5000 K, held it at 3200 K for 4.5 ps, cooled it to 1400 K in 9 ps and then to 100 K, and relaxed it. r²SCAN at 500 eV (PAW, Γ point, dipole correction) then relaxed it for up to 12 steps, towards 0.12 eV/Å. Atoms tagged 0 stayed where the potentials put them, and those tagged 2 moved as one body. The undoped stacks' and crystalline oxides' values were calculated beforehand in the DFT code, with the same PAW files. A threshold shift is the vacuum step of a blank, which is the same stack with a layer of HfO₂, less this stack's. In trials with P alone, no chain of bonds joined the silica to the hafnia in 3 of 16 cells. The shift of such a cell is that of two separate faces with the oxide between them, and not of a bonded gate stack.", "check_against_measurements": "This method missed its check: for six elements, differences between mean shifts were 0.32 V off, where 0.25 was allowed and predicting no change gives 0.44. That supports a large change's direction, and not its size. The other quantities are unchecked. No measured shift was compared for P. No measured shift was compared for Zr.", "limits": "There is no silicon channel, gate metal or fixed charge, and the layer was put at the interface by hand. The potentials have no explicit long-range electrostatics. PET-MAD's energies favour large dipoles more than r²SCAN's do, so it probably exaggerates differences between layers. The slab's free faces can set its gap. The melt's height is fixed by an assumed volume for each oxide, which the added thickness mostly repeats.", "note": "This is one small glass. Its step scatters from glass to glass by 0.6 to 1.2 V, depending on the layer, so only the mean of many is a prediction. A state's shares are as the DFT code divides it among the atoms, and another division would give other shares.", "zero_of_the_shifts": "The blank only adds HfO₂ to HfO₂, which should shift nothing, yet its vacuum step lies 0.26 ± 0.05 V from that of the stack with no layer, for an unknown cause. So the zero of these shifts is unsure by about that much, and those from the blank were mostly more negative than the measured ones. This layer's mean shift is negative from the blank and positive from the stack with no layer, so the calculation doesn't show which way it moves a threshold.", "threshold_shift_of_all_cells_V": {"mean": -0.114, "standard_error": 0.075, "cells": 125, "mean_from_the_stack_with_no_layer": 0.138}, "r2SCAN": {"vacuum_step_hafnia_less_silica_eV": -1.422, "slab_gap_eV": 4.403, "highest_filled_state_shares": {"Si": 0.0, "O": 0.95, "Hf": 0.04, "Zr": 0.0, "P": 0.0}, "lowest_empty_state_shares": {"Si": 0.01, "O": 0.39, "Hf": 0.31, "Zr": 0.29, "P": 0.0}, "threshold_shift_V": -0.051, "largest_force_left_eV_per_angstrom": 0.074, "dopants": {"P": {"effective_coordination_number": 3.98, "oxygen_bond_angstrom": 1.535, "share_of_its_oxygens_on_Si": 0.12, "share_of_its_oxygens_on_Hf": 0.38}, "Zr": {"effective_coordination_number": 4.82, "oxygen_bond_angstrom": 2.05, "share_of_its_oxygens_on_Si": 0.32, "share_of_its_oxygens_on_Hf": 0.36}}, "Si_O_Si_bridges": 44, "oxygens_on_one_Si": 8, "O_O_bonds": 0}, "structure_from_the_learned_potentials": {"cell_angstrom": [10.5, 10.5, 29.0], "elements": "Si Si O O O O O Si O O Si O O O Si O O O Si O O Si Si O O O O Si O O O O Si O Si O Si O Si O O O O O Si O Si Si Si O O Si Si O O O O O O Si O O O O O Si O Si Si O Si O O O O Hf O Hf Hf Hf O O O O O O Hf Hf Hf O O O Hf Hf Hf O O O O O Hf O O O O Hf Hf O O Hf O Hf O O O Hf Hf O O O Hf Hf O O Hf O Hf Hf O Hf O Hf O O O O O O O O O O O O Zr Zr O O O Zr P O O Zr O O O Zr O O O O O O O O P O Zr", "tags": "0001110101000000110010010001101100011110110111111000000001011011000101102221221221121121121221121121222211112222121212121211112221221111111122221111111111111111111111111", "positions_angstrom": [[7.484, 8.54, 6.008], [7.099, 0.85, 5.996], [1.597, 6.34, 5.666], [8.259, 9.508, 11.114], [4.48, 5.945, 11.282], [6.807, 1.059, 11.948], [4.735, 9.194, 8.674], [9.515, 8.523, 14.2], [6.748, 2.186, 5.13], [10.328, 0.747, 10.875], [2.865, 2.581, 6.133], [6.34, 3.605, 7.24], [8.898, 7.745, 6.054], [1.711, 3.65, 5.696], [1.023, 4.974, 6.307], [5.766, 0.5, 6.896], [1.806, 5.752, 12.117], [7.277, 4.889, 11.921], [5.43, 6.338, 5.771], [4.28, 2.982, 5.493], [5.181, 3.48, 11.663], [6.027, 9.98, 8.146], [9.657, 0.68, 7.826], [5.565, 0.858, 14.147], [5.428, 6.012, 7.386], [2.886, 7.628, 7.622], [1.308, 4.886, 7.909], [2.874, 5.744, 10.805], [10.103, 6.196, 10.745], [9.919, 5.189, 6.115], [6.641, 0.25, 9.428], [9.773, 5.009, 12.985], [6.574, 5.019, 8.023], [10.076, 2.051, 8.621], [5.82, 3.424, 5.7], [1.331, 2.95, 9.975], [6.798, 10.255, 10.97], [3.18, 4.498, 9.764], [0.197, 6.188, 12.281], [6.456, 7.503, 5.342], [3.841, 0.736, 11.227], [9.335, 3.21, 11.032], [7.07, 8.876, 7.556], [10.34, 7.575, 13.107], [5.786, 4.853, 11.121], [6.31, 4.877, 9.59], [8.628, 4.018, 12.283], [3.907, 9.616, 11.342], [9.668, 9.824, 10.36], [3.097, 2.569, 7.732], [2.08, 8.963, 5.536], [1.762, 10.338, 6.367], [2.645, 7.499, 6.018], [8.332, 1.097, 7.016], [2.472, 10.2, 7.81], [7.482, 9.965, 5.196], [10.321, 6.966, 8.066], [2.94, 8.977, 10.186], [4.007, 6.961, 5.328], [0.38, 7.095, 9.617], [3.387, 9.254, 12.84], [2.395, 1.121, 5.612], [9.302, 9.995, 8.806], [1.955, 6.703, 9.822], [0.201, 0.15, 6.696], [9.241, 6.435, 6.945], [7.943, 5.784, 7.636], [10.377, 2.255, 10.2], [3.154, 8.936, 8.544], [0.199, 8.589, 10.276], [2.203, 3.675, 8.765], [5.884, 4.93, 5.044], [5.617, 4.1, 21.94], [5.62, 7.6, 21.933], [8.145, 0.607, 22.134], [0.238, 7.491, 19.724], [8.142, 7.605, 22.131], [4.361, 0.6, 23.517], [5.593, 0.598, 19.754], [9.61, 4.102, 23.529], [2.891, 7.597, 22.124], [1.419, 5.861, 20.326], [3.996, 3.245, 19.25], [0.37, 0.613, 21.936], [4.442, 5.997, 19.416], [7.449, 8.99, 16.437], [4.362, 4.098, 23.523], [4.899, 6.163, 17.389], [2.919, 9.438, 18.504], [5.651, 2.352, 23.897], [0.024, 8.809, 15.453], [0.366, 4.1, 21.946], [9.611, 7.603, 23.518], [8.041, 5.796, 18.432], [0.359, 4.063, 19.821], [3.211, 2.346, 23.952], [4.006, 0.735, 18.496], [9.571, 2.289, 19.437], [0.402, 9.355, 23.88], [1.426, 0.558, 18.204], [1.779, 9.351, 22.413], [0.369, 7.599, 21.935], [2.895, 0.603, 22.127], [3.212, 9.348, 23.938], [9.509, 9.301, 19.984], [0.114, 0.526, 19.799], [5.537, 4.203, 19.858], [10.181, 2.047, 16.298], [8.461, 5.858, 23.951], [9.614, 0.604, 23.52], [5.622, 0.61, 21.938], [1.775, 2.35, 22.426], [7.604, 1.821, 15.83], [5.65, 9.351, 23.885], [2.607, 9.814, 16.349], [7.027, 5.853, 22.422], [2.583, 2.391, 18.274], [8.142, 4.104, 22.143], [6.74, 7.469, 18.464], [3.212, 5.853, 23.948], [5.377, 7.71, 19.91], [7.029, 9.355, 22.421], [1.552, 2.251, 20.249], [8.89, 10.005, 13.865], [8.056, 9.174, 18.488], [6.506, 2.396, 20.261], [4.36, 7.598, 23.512], [1.774, 5.848, 22.425], [8.464, 9.354, 23.949], [1.671, 6.609, 16.405], [0.401, 5.855, 23.897], [7.027, 2.354, 22.428], [4.261, 9.345, 20.073], [8.142, 7.605, 14.511], [6.802, 9.363, 20.239], [7.045, 0.563, 18.357], [6.918, 5.788, 20.325], [0.077, 5.648, 15.798], [9.505, 0.067, 17.746], [1.555, 9.322, 20.185], [8.463, 2.353, 23.956], [5.65, 5.852, 23.889], [0.403, 2.35, 23.9], [2.891, 4.099, 22.14], [7.556, 1.05, 14.048], [3.706, 9.061, 14.772], [8.439, 3.021, 13.59], [5.536, 9.269, 11.317], [3.246, 2.535, 13.753], [8.481, 1.951, 17.603], [6.942, 7.924, 15.481], [9.254, 7.47, 18.196], [6.55, 6.558, 16.077], [4.74, 1.819, 12.571], [5.692, 8.455, 14.751], [2.711, 2.319, 16.213], [3.24, 5.465, 16.707], [9.787, 3.891, 15.401], [9.497, 5.545, 19.744], [1.475, 7.772, 18.076], [8.747, 4.118, 17.226], [6.257, 4.697, 18.018], [1.451, 0.969, 14.544], [1.128, 3.47, 14.591], [1.299, 3.919, 18.137], [2.7, 7.461, 14.956], [2.141, 2.34, 14.783], [4.28, 8.057, 17.772], [0.632, 0.109, 16.262]]}, "structure_after_r2SCAN": {"cell_angstrom": [10.5, 10.5, 29.0], "elements": "Si Si O O O O O Si O O Si O O O Si O O O Si O O Si Si O O O O Si O O O O Si O Si O Si O Si O O O O O Si O Si Si Si O O Si Si O O O O O O Si O O O O O Si O Si Si O Si O O O O Hf O Hf Hf Hf O O O O O O Hf Hf Hf O O O Hf Hf Hf O O O O O Hf O O O O Hf Hf O O Hf O Hf O O O Hf Hf O O O Hf Hf O O Hf O Hf Hf O Hf O Hf O O O O O O O O O O O O Zr Zr O O O Zr P O O Zr O O O Zr O O O O O O O O P O Zr", "tags": "0001110101000000110010010001101100011110110111111000000001011011000101102221221221121121121221121121222211112222121212121211112221221111111122221111111111111111111111111", "positions_angstrom": [[7.484, 8.54, 6.008], [7.099, 0.85, 5.996], [1.597, 6.34, 5.666], [8.358, 9.397, 11.073], [4.523, 5.82, 11.299], [6.936, 0.914, 11.9], [4.735, 9.194, 8.674], [9.565, 8.094, 14.08], [6.748, 2.186, 5.13], [10.451, 0.65, 10.825], [2.865, 2.581, 6.133], [6.34, 3.605, 7.24], [8.898, 7.745, 6.054], [1.711, 3.65, 5.696], [1.023, 4.974, 6.307], [5.766, 0.5, 6.896], [1.847, 5.471, 12.03], [7.295, 4.687, 11.94], [5.43, 6.338, 5.771], [4.28, 2.982, 5.493], [5.189, 3.342, 11.621], [6.027, 9.98, 8.146], [9.657, 0.68, 7.826], [5.686, 0.594, 14.047], [5.428, 6.012, 7.386], [2.886, 7.628, 7.622], [1.308, 4.886, 7.909], [2.937, 5.621, 10.771], [10.164, 6.004, 10.621], [9.919, 5.189, 6.115], [6.703, 0.21, 9.411], [9.831, 4.771, 12.874], [6.574, 5.019, 8.023], [10.076, 2.051, 8.621], [5.82, 3.424, 5.7], [1.351, 2.935, 9.968], [6.899, 10.124, 10.909], [3.258, 4.435, 9.686], [0.25, 5.911, 12.149], [6.456, 7.503, 5.342], [4.056, 0.598, 11.056], [9.308, 3.027, 11.002], [7.07, 8.876, 7.556], [10.438, 7.314, 12.932], [5.817, 4.722, 11.121], [6.344, 4.84, 9.593], [8.642, 3.809, 12.275], [4.031, 9.487, 11.236], [9.764, 9.737, 10.32], [3.097, 2.569, 7.732], [2.08, 8.963, 5.536], [1.762, 10.338, 6.367], [2.645, 7.499, 6.018], [8.332, 1.097, 7.016], [2.472, 10.2, 7.81], [7.482, 9.965, 5.196], [10.321, 6.966, 8.066], [2.95, 8.899, 10.164], [4.007, 6.961, 5.328], [0.444, 6.996, 9.589], [3.491, 9.131, 12.712], [2.395, 1.121, 5.612], [9.356, 9.963, 8.786], [2.021, 6.626, 9.833], [0.201, 0.15, 6.696], [9.241, 6.435, 6.945], [7.943, 5.784, 7.636], [10.43, 2.174, 10.192], [3.154, 8.936, 8.544], [0.256, 8.482, 10.247], [2.208, 3.653, 8.745], [5.884, 4.93, 5.044], [5.721, 3.404, 21.65], [5.724, 6.904, 21.643], [8.249, -0.09, 21.844], [0.338, 6.786, 19.458], [8.246, 6.908, 21.841], [4.465, -0.096, 23.227], [5.672, -0.083, 19.474], [9.715, 3.406, 23.239], [2.995, 6.901, 21.834], [1.536, 5.163, 20.028], [4.057, 2.633, 18.932], [0.474, -0.083, 21.646], [4.529, 5.351, 19.114], [7.512, 8.372, 16.21], [4.466, 3.402, 23.233], [4.955, 5.546, 17.066], [2.992, 8.782, 18.244], [5.755, 1.656, 23.607], [0.086, 8.165, 15.36], [0.47, 3.404, 21.656], [9.715, 6.907, 23.228], [8.126, 5.149, 18.246], [0.416, 3.391, 19.539], [3.315, 1.65, 23.662], [4.081, 0.084, 18.242], [9.643, 1.601, 19.266], [0.506, 8.659, 23.59], [1.484, -0.114, 17.955], [1.883, 8.655, 22.123], [0.473, 6.903, 21.645], [2.999, -0.093, 21.837], [3.316, 8.652, 23.648], [9.597, 8.603, 19.736], [0.19, -0.186, 19.552], [5.61, 3.54, 19.542], [10.188, 1.421, 16.125], [8.565, 5.162, 23.661], [9.718, -0.092, 23.231], [5.726, -0.086, 21.648], [1.879, 1.654, 22.136], [7.618, 1.496, 15.735], [5.754, 8.655, 23.595], [2.636, 9.193, 16.111], [7.131, 5.156, 22.132], [2.634, 1.718, 18.035], [8.246, 3.407, 21.853], [6.796, 6.797, 18.153], [3.316, 5.157, 23.659], [5.461, 7.035, 19.631], [7.134, 8.659, 22.131], [1.655, 1.585, 19.971], [9.016, 9.63, 13.918], [8.144, 8.487, 18.228], [6.595, 1.726, 19.931], [4.464, 6.901, 23.222], [1.878, 5.151, 22.135], [8.568, 8.658, 23.659], [1.738, 6.201, 16.04], [0.505, 5.159, 23.607], [7.131, 1.658, 22.138], [4.347, 8.662, 19.791], [8.195, 7.139, 14.213], [6.893, 8.673, 19.96], [7.105, -0.133, 18.081], [7.002, 5.111, 20.045], [0.178, 5.104, 15.629], [9.558, -0.575, 17.542], [1.655, 8.668, 19.935], [8.567, 1.657, 23.666], [5.754, 5.156, 23.599], [0.507, 1.654, 23.61], [2.995, 3.403, 21.85], [7.643, 0.718, 13.976], [3.794, 8.578, 14.558], [8.495, 2.776, 13.567], [5.659, 9.1, 11.229], [3.214, 2.007, 13.552], [8.536, 1.305, 17.479], [6.973, 7.41, 15.168], [9.33, 6.79, 17.948], [6.486, 6.039, 15.658], [4.87, 1.622, 12.487], [5.806, 8.079, 14.429], [2.675, 1.616, 15.968], [3.24, 4.982, 16.379], [9.852, 3.345, 15.334], [9.599, 4.926, 19.562], [1.558, 7.159, 17.831], [8.896, 3.508, 17.185], [6.328, 4.074, 17.71], [1.421, 0.364, 14.265], [1.092, 2.858, 14.391], [1.316, 3.194, 17.844], [2.81, 6.962, 14.539], [2.102, 1.724, 14.545], [4.347, 7.44, 17.439], [0.662, -0.464, 16.032]]}, "run_times": ["melt and quench of 2 cells with the learned potential PET-MAD, 64 runs (169 atoms): 2,249 to 5,240 s each on 4 vCPUs (AMD EPYC, Intel Xeon).", "r²SCAN relaxation, 126 runs (169 atoms): 118 to 813 s each on 16 vCPUs (AMD EPYC, Intel Xeon).", "HSE06 single point, 3 runs (169 atoms): 500 to 731 s each on 16 vCPUs (AMD EPYC)."]}